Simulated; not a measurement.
{"formula": "HgO2", "space_group": "C2/m", "property": "band gap", "method": {"name": "HSE06, without phonons or spin–orbit coupling, but for the values that name the coupling", "program": "dft", "known_error": "In our tests on 150 semiconductors to which it gave 1 to 4 eV, HSE06 missed the measured gap by 0.3 eV on average, and was up to about 1 eV too narrow in ionic ones."}, "notes": ["HSE06's band edges were sought on its k-mesh, at points where the ground state's bands lie at or near their edges, and where its own levels pointed to a narrower gap. So a place that symmetry doesn't fix is usually taken from those bands, and is only rough.", "The change that spin–orbit coupling makes to the gap is from HSE06 made self-consistent with it.", "Coordinates of k are in the reciprocal axes of the conventional cell.", "The remaining notes are on the crystal's structure and ground state.", "A real form can lie above another if it is made at high pressure or temperature. DFT can also misrank two forms, as r²SCAN puts rutile above anatase, and hcp Co above bcc."], "caution": "The crystal's structure or ground state is in some doubt; see the notes after the results.", "values": {"band_gap_eV": 1.87, "gap_type": "indirect", "valence_top_at": "zone-boundary point k = (0.5, 0.5, −0.5)", "conduction_bottom_at": "near k = (0.1, 0, −0.4)", "least_direct_gap_eV": 2.79, "least_direct_gap_at": "near k = (0.07, 0.16, −0.33)", "band_gap_with_spin_orbit_eV": 1.85, "least_direct_gap_with_spin_orbit_eV": 2.79}, "structure": {"cell": {"a": 4.685, "b": 4.915, "c": 4.093, "beta": 115.03}, "sites": [["Hg", "2a", 0, 0, 0], ["O", "4i", 0.4796, 0, 0.313]], "relaxed_in": "r²SCAN+rVV10", "starting_structure": "a measured one from the Crystallography Open Database"}, "ground_state": {"method": "r²SCAN+rVV10", "program": "dft", "energy_above_hull_meV_per_atom": 320, "band_gap_eV": 0.71, "band_gap_with_spin_orbit_eV": 0.69, "magnetic_order": "none"}, "notes_on_the_results": {"notes": ["The remaining notes are on the crystal's structure and ground state.", "The crystal's relaxation moved far from the starting structure.", "Its cell's c ends 16% longer than in the measured structure from which it began, which is beyond the usual error.", "Another structure of this formula, a measured one (COD 1539442) in space group Pbca, lies 18 meV per atom below the crystal."]}, "run_times": {"this_property": ["HSE06 single point with band energies, 2 runs (3 atoms, bands at 3 k-points): 4 s (100 k-points) and 6 s (384 k-points) on 16 vCPUs (AMD EPYC).", "HSE06+SOC single point with band energies (3 atoms, 100 k-points, bands at 3 k-points): 16 s on 16 vCPUs (Intel Xeon).", "Together these used 6.9 vCPU-minutes."]}}